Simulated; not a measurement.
{"formula": "ZnAlBS4", "space_group": "I-4", "property": "band gap under pressure", "method": {"name": "r²SCAN, from cells of slightly less and more volume with the shape and atoms relaxed, at 0 K", "program": "dft", "known_error": "In our tests of r²SCAN on nine mostly stiff crystals without moments, the gap's dE/d ln V was on average 1.0 eV from the measured one and its dE/dP 7 meV per GPa, though a soft crystal's error per GPa can be many times that."}, "notes": ["The remaining notes are on the crystal's structure and ground state.", "The gap in r²SCAN is typically 20 to 30% too narrow, by our tests."], "structure": {"cell": {"a": 5.352, "c": 9.155}, "sites": [["Zn", "2a", 0, 0, 0], ["Al", "2b", 0, 0, 0.5], ["B", "2c", 0, 0.5, 0.25], ["S", "8g", 0.213, 0.2765, 0.36]], "relaxed_in": "r²SCAN", "starting_structure": "a calculated one, made by putting other elements into a structure from the Materials Project or the Crystallography Open Database and relaxing it with the learned potential PET-OMat"}, "values": {"gap_slope_with_pressure_meV_per_GPa": -22.7, "gap_slope_with_log_volume_eV": 1.55, "least_direct_gap_slope_with_log_volume_eV": 1.86, "hydrostatic_bulk_modulus_GPa": 68.2}, "ground_state": {"method": "r²SCAN", "program": "dft", "energy_above_hull_meV_per_atom": 28, "band_gap_eV": 3.45, "magnetic_order": "none"}, "notes_on_the_results": {"notes": ["With 2% less and more volume (steps of 0.02 in ln V), and the shape and atoms relaxed, the pressure changes by +1.41 and −1.31 GPa, which is a bulk modulus of 68.2 GPa. Each 1% of volume changes a by 0.40% and c by 0.21%.", "The r²SCAN gap changes by −31 meV when squeezed and by +31 meV when stretched, so dE/d ln V is 1.55 eV and dE/dP is −22.7 meV per GPa.", "The least direct gap changes by −35 meV when squeezed and by +39 meV when stretched, so its dE/d ln V is 1.86 eV and its dE/dP is −27.2 meV per GPa."]}, "run_times": {"this_property": ["r²SCAN relaxation in a fixed cell, 5 runs (7 atoms, 300 k-points): from 6 s (2 steps) to 9 s (4 steps) on 16 vCPUs (AMD EPYC), summing to 36 s.", "r²SCAN single point with band energies, 3 runs (7 atoms, 75 k-points): from 5 s to 6 s (both of those: bands at 26 k-points) on 4 vCPUs (AMD EPYC), summing to 17 s.", "Together these used 11 vCPU-minutes."]}}